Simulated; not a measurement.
{"formula": "SrHfN2", "space_group": "R-3m", "property": "quasiparticle band gap", "method": {"name": "G₀W₀ from r²SCAN, without phonons or spin–orbit coupling, but for the values that name the coupling", "program": "dft", "known_error": "In our tests on nine chalcogenides, nitrides and silicides of early transition metals, G₀W₀ from r²SCAN missed the measured gap by 0.15 eV on average, and was usually too wide."}, "notes": ["For the gap with spin–orbit coupling, each band edge is moved as the coupling moves it in r²SCAN.", "The DFT code gives the quasiparticle levels, and our own scripts extrapolate them in plane waves and k-points and interpolate them onto a denser mesh of k-points.", "Coordinates of k are in the reciprocal axes of the conventional cell.", "The remaining notes are on the crystal's structure and ground state.", "A real form can lie above another if it is made at high pressure or temperature. DFT can also misrank two forms, as r²SCAN puts rutile above anatase, and hcp Co above bcc."], "caution": "The crystal's structure or ground state is in some doubt; see the notes after the results.", "structure": {"cell": {"a": 3.341, "c": 17.712}, "sites": [["Sr", "3a", 0, 0, 0], ["Hf", "3b", 0, 0, 0.5], ["N", "6c", 0, 0, 0.2328]], "relaxed_in": "r²SCAN", "starting_structure": "a calculated one from the Materials Project"}, "values": {"band_gap_eV": 1.18, "gap_type": "indirect", "valence_top_at": "Γ", "conduction_bottom_at": "zone-boundary point k = (0, 0.5, 1)", "least_direct_gap_eV": 1.79, "least_direct_gap_at": "zone-boundary point k = (0, 0.5, 1)", "numerical_error_eV": 0.07, "quasiparticle_weight_at_valence_top": 0.75, "quasiparticle_weight_at_conduction_bottom": 0.8, "gap_between_the_same_states_in_r²SCAN_eV": 0.63, "gap_between_the_same_states_with_bare_exchange_eV": 7.4, "band_gap_with_spin_orbit_eV": 1.14, "least_direct_gap_with_spin_orbit_eV": 1.73}, "ground_state": {"method": "r²SCAN", "program": "dft", "energy_above_hull_meV_per_atom": 17, "band_gap_eV": 0.63, "band_gap_with_spin_orbit_eV": 0.59, "magnetic_order": "none"}, "notes_on_the_results": {"notes": ["On 400 k-points, with the screening and the empty bands cut off at 100 eV, G₀W₀'s gap is an unconverged 0.78 eV. Extrapolating the mesh, from 196 and 400 points, changes that by −0.03 eV. Extrapolating the basis, by runs with harder PAW files and cutoffs of up to 400 eV on a coarser mesh, and by a remainder that is fitted to higher cutoffs in small cells, changes it by +0.43 eV. The numerical error is about ±0.07 eV, mostly from the basis.", "The remaining notes are on the crystal's structure and ground state.", "The crystal lies 17 meV per atom above another structure of this formula, one from the Materials Project in space group P4/nmm."]}, "run_times": {"this_property": ["G₀W₀@r²SCAN quasiparticle energies with their ground state, 5 runs (4 atoms): from 7 s (16 k-points, 153 bands, 100 eV screening cutoff) to 42 s (16 k-points, 1,060 bands, 400 eV screening cutoff) on 4 vCPUs (Intel Xeon), summing to 1.7 min.", "G₀W₀@r²SCAN quasiparticle energies with their ground state (4 atoms, 400 k-points, 153 bands, 100 eV screening cutoff): 19 s on 16 vCPUs (Intel Xeon).", "r²SCAN single point with band energies (4 atoms, 400 k-points, bands at 69 k-points): 8 s on 4 vCPUs (Intel Xeon).", "r²SCAN+SOC single point with band energies (4 atoms, 256 k-points, with a search for the band edges over many further k-points): 16 s on 4 vCPUs (Intel Xeon).", "Together these used 13 vCPU-minutes."]}}